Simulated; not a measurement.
{"formula": "Mn", "space_group": "P4_132", "property": "electric field gradients and quadrupole couplings", "method": {"name": "r²SCAN", "program": "dft", "known_error": "In our tests on 74 crystals, none a known magnet or with a U, 83 quadrupole couplings lay typically 10% from the measured ones, but small ones can be far off, and in four salts with nearly degenerate d orbitals Fe's Mössbauer splittings were mostly 1.6 to 3 times too large."}, "notes": ["The gradients are for atoms at rest. Vzz is the tensor's principal value of largest size. A coupling is the size of eQVzz/h, for the isotope's tabulated quadrupole moment Q (Stone, IAEA, INDC(NDS)-0833, 2021). A site's number counts its element's sites in the structure's order.", "The remaining notes are on the crystal's structure and ground state.", "A real form can lie above another if it is made at high pressure or temperature. DFT can also misrank two forms, as r²SCAN puts rutile above anatase, and hcp Co above bcc.", "r²SCAN can give a metal moments that are too large, or that the real one lacks, and can choose the wrong order.", "r²SCAN's large moments on Mn made several metals' volumes over 5% too large in our tests."], "caution": "Some of these results are doubtful; see the notes after them.", "structure": {"cell": {"a": 6.586}, "sites": [["Mn", "8c", 0.0594, 0.0594, 0.0594], ["Mn", "12d", 0.125, 0.1975, 0.4475]], "relaxed_in": "r²SCAN", "starting_structure": "a measured one from the Crystallography Open Database"}, "values": {"sites": {"Mn1": {"Vzz_1e21_V_per_m2": 1.51, "asymmetry": 0.57, "Vzz_axis": "at 40° to its shortest bond (to Mn)", "isotope": "55Mn", "quadrupole_coupling_size_MHz": 12.0, "highest_NQR_line_MHz": 3.42}, "Mn2": {"Vzz_1e21_V_per_m2": 4.22, "asymmetry": 0.8, "isotope": "55Mn", "quadrupole_coupling_size_MHz": 33.6, "highest_NQR_line_MHz": 9.19}}}, "ground_state": {"method": "r²SCAN", "program": "dft", "energy_above_hull_meV_per_atom": 21, "magnetic_order": "antiferromagnetic"}, "notes_on_the_results": {"notes": ["By Löwdin's projections, Mn1's d orbitals hold 5.75 electrons, and dxy + dx²−y² − (dxz + dyz)/2 − dz² is +0.06, with z along the axis of Vzz; Mn2's d orbitals hold 5.59 electrons, and dxy + dx²−y² − (dxz + dyz)/2 − dz² is +0.08, with z along the axis of Vzz. These counts move charge from anions to cations, so they compare only between sites with like neighbours, and to about 0.03 electron. A positive imbalance makes Vzz more positive, but uneven p orbitals, which aren't counted, often outweigh it.", "The gradients are those of the magnetic state, whose order, uneven filling of the orbitals or slight distortion can give a site a gradient or an asymmetry that the structure's symmetry forbids. Where it makes a site's atoms differ, the largest is given. Vzz runs from +2.87 to +4.22 at Mn2. An NQR line leaves out the hyperfine field of that order, which would split it.", "Where the asymmetry is near 1, Vzz's sign and axis say little.", "The remaining notes are on the crystal's structure and ground state.", "Its volume ends 13% larger than in the measured structure from which it began, which is beyond the usual error.", "The crystal lies 21 meV per atom above another structure of this formula, in space group Im-3m.", "A non-collinear magnetic order, of which none was calculated, is likely to be lower.", "In its magnetic order, a distortion strains the crystal by up to 0.9% and shifts atoms by up to 0.04 Å, which is averaged out in the structure that is given."]}, "run_times": {"this_property": ["r²SCAN single point with electric field gradients, 2 runs (20 atoms, spin-polarised): 1.8 min (320 k-points) and 3.2 min (640 k-points) on 16 vCPUs (AMD EPYC).", "r²SCAN single point (20 atoms, 320 k-points, spin-polarised): 93 s on 16 vCPUs (AMD EPYC).", "Together these used 1.8 vCPU-hours."]}}